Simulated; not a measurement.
{"formula": "Cu4SnP10", "space_group": "R3m", "property": "point defect", "of": {"defect": "interstitial H"}, "method": {"name": "HSE06 supercell at one k-point, with the atoms held where r²SCAN left them after a search in PBEsol, and corrected for its size", "program": "VASP 6.6.1, with our DFT code for the band gap and the permittivities, our DFT code for the step to the valence-band top, and pydefect 0.10.1 for the correction", "known_error": "Hydrogen's levels were 0.09 eV from measured ones on average in eight semiconductors. Any check of this hybrid's levels against measurement, here or in the notes, used r²SCAN's step from the supercell's highest filled level to the valence-band top. None was repeated with the hybrid's own step, which is used here. That step is calculated in our DFT code, and is taken to be the same in VASP."}, "notes": ["Charges from +1 to −1 were calculated, in a supercell of 60 atoms whose images lie 10.3 Å apart. There, at one mean-value k-point, away from Γ, VASP relaxed 13 defect structures with PBEsol, and then, with r²SCAN, the best at each charge that the defect held. A relaxation stops, often at its first step in the second functional, once it is predicted to gain under 4 meV more in the first or 8 meV in the second, and that gain is counted. One that runs out of steps may have up to 50 meV left. The size correction (after Kumagai and Oba) uses a static permittivity of 15.1 to 16.4 by axis.", "Only its likeliest places were calculated, so a lower one may have been missed. Only the nearest neighbours are listed, so longer bonds may be left out."], "caution": "Some of these results are doubtful; see the notes after them.", "values": {"host_band_gap_eV": 1.04, "stable_charges": [1, -1], "further_charges_may_be_stable": true, "transition_levels": [{"charges": "+1/-1", "above_valence_band_eV": 0.96, "below_conduction_band_eV": 0.08}]}, "structure": {"cell": {"a": 7.276, "c": 17.762}, "sites": [["Cu", "3a", 0, 0, 0], ["Cu", "9b", 0.1632, 0.8368, 0.2067], ["Sn", "3a", 0, 0, 0.4279], ["P", "3a", 0, 0, 0.873], ["P", "9b", 0.1631, 0.8369, 0.832], ["P", "9b", 0.1647, 0.8353, 0.7092], ["P", "9b", 0.1713, 0.8287, 0.3326]], "relaxed_in": "r²SCAN", "starting_structure": "a calculated one from the Materials Project"}, "ground_state": {"method": "r²SCAN", "program": "our DFT code", "energy_above_hull_meV_per_atom": 0, "magnetic_order": "none"}, "notes_on_the_results": {"notes": ["VASP then ran HSE06 on three of the defect's structures and on the perfect cell, with the atoms held. Those are the states that were stable in r²SCAN or might become so, and the hybrid hasn't tested any other charge. The valence-band top is the perfect cell's highest level, moved by HSE06's own step from its k-point to the true top, and the gap of 1.0 eV is HSE06's by our DFT code. These values leave out spin–orbit coupling, which hardly changes the ground state's gap. The step from the perfect cell's highest filled level to the valence-band top is 0.20 eV, by two HSE06 runs in our DFT code on r²SCAN's structures: the perfect supercell at its one k-point, and the crystal's own cell on a k-mesh. Having only one k-point shifts that level, usually downwards through the exact exchange, and counting the step from it cancels that error.", "As the Fermi level rises through the gap, the defect's charge goes from +1 to −1. (+1/−1) lies 0.96 eV above the valence-band top and 0.08 eV below the conduction-band bottom. It takes more than one electron at once, but there the charge 0 lies 0.07 eV higher by a hydrogen-like estimate, so near that a negative U isn't shown.", "Counting from the valence-band top, the study from r²SCAN's energies, in the same gap, has (+1/0) at 0.77 eV; (0/−1) at 0.93 eV.", "At a charge of +1, it has 1 P at 1.41 Å, and one Cu atom has moved 0.9 Å away from it. At a charge of −1, it has 2 Cu at 1.67 Å.", "A charge of 0 came out stable in r²SCAN, and here its energy is only an estimate, so the level that skips it may be false.", "The level (+1/−1) lies so near the conduction-band bottom that the charge −1 may not be stable.", "The remaining notes are on the crystal's structure and ground state.", "At its size, the gap in r²SCAN is typically 20 to 40% too narrow, by our tests, and can be under half the real one."]}, "run_times": {"this_property": ["Our DFT code, r²SCAN single point (15 atoms, 50 k-points): 9 s on 4 vCPUs (Intel Xeon Platinum 8488C).", "Our DFT code, HSE06 single point with band energies (15 atoms, 4×4×4 k-mesh, bands at 2 k-points): 75 s on 16 vCPUs (AMD EPYC).", "Our DFT code, r²SCAN single point with band energies (15 atoms, 4×4×4 k-mesh, bands at 4 k-points): 8 s on 4 vCPUs (AMD EPYC).", "Our DFT code, r²SCAN DFPT Γ-point phonons, permittivity and Born charges with their ground state (15 atoms, 108 k-points, 6×6×6 k-mesh for the density and further k-points of its own for the field's response): 2.6 min on 16 vCPUs (AMD EPYC).", "pydefect, finite-size charge corrections, 15 runs: 2 to 3 s each on 4 vCPUs (AMD EPYC), summing to 35 s.", "Our DFT code, HSE06 single point of the perfect supercell for the step to the valence-band top (60 atoms, 1 k-point): 10 s on 16 vCPUs (Intel Xeon).", "Our DFT code, HSE06 single point with band edges for the step to the valence-band top (15 atoms, 125 k-points): 35 s on 16 vCPUs (Intel Xeon).", "Its runs, timed or not, include those on the perfect crystal, and the semilocal search for the defect's structures."]}}